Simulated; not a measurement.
{"formula": "SnS2", "space_group": "P-3m1", "property": "the electronic and static permittivities, Born charges and optical vibrations at Γ", "method": {"name": "the dielectric response, starting from the crystal as relaxed in PBE0", "program": "our DFT code", "run_in": "PBE0", "as_run": ["Our DFT code calculated the response to a field and the vibrations at Γ by perturbation theory in PBE0, for the relaxed crystal."], "by_quantity": ["birefringence: PBE0, of the electrons alone, at long wavelengths; in size", "refractive index: PBE0, of the electrons alone, at long wavelengths"], "in_general": "Perturbation theory gives the electronic permittivity and, except in most magnets, the Born charges. Where it can't take the ground state's functional, another stands in. Harmonic vibrations give the ions' part. Against measurements, r²SCAN's electronic permittivity was typically 5% off (HSE06's 2%), at worst 31% high or 66% low, and the top frequency 3%. Across 120 crystals, r²SCAN's static permittivity was typically 4% off below 20, and 21% above. Our DFT code gives the electrons' response and force constants. A repeat uses VASP. Our own scripts take slopes where runs give only forces or Berry phases, impose symmetry and sum rules, find the modes, and apply Gonze and Lee's formulas."}, "notes": ["Our DFT code calculated the response to a field and the vibrations at Γ by perturbation theory in PBE0, for the relaxed crystal."], "values": {"electronic_permittivity": 5.18, "static_permittivity": 10.9, "refractive_index": 2.276, "birefringence": 0.709, "lowest_optical_vibration_at_Γ_in_cm⁻¹": 201, "highest_vibration_at_Γ_without_the_longitudinal_shift_in_cm⁻¹": 356, "highest_vibration_at_Γ_with_the_longitudinal_shift_in_cm⁻¹": 367}, "structure": {"cell": {"a": 3.663, "c": 6.807}, "sites": [["Sn", "1a", 0, 0, 0], ["S", "2d", "1/3", "2/3", 0.2124]], "relaxed_in": "PBE0", "starting_structure": "a measured one from the Crystallography Open Database"}, "notes_on_the_results": {"notes": ["Electronic permittivity ε∞, with the ions held: 6.19 in the plane of a and b and 3.16 along c, with a mean of 5.18. Well below the gap and above the vibrations, the mean gives a refractive index of 2.276, and the birefringence is 0.709, with the lower index for a field along c.", "Born charges in e, as means over directions: Sn +3.76 (principal values +1.28, +5.00 and +5.00), S −1.88 (principal values −2.50, −2.50 and −0.64).", "Static permittivity, with the ions free and the cell held: 14.7 in the plane of a and b and 3.36 along c, with a mean of 10.9. Of the 5.74 that the ions add to the mean, 5.68 comes from the vibration at 209 cm⁻¹ (kinetic energy 65% S and 35% Sn). The polar vibrations' mean frequency, weighted by what each adds and taken over inverse squares, is 210 cm⁻¹.", "Optical vibrations at Γ, without the longitudinal shift, in cm⁻¹: 201 (×2), 209* (×2), 319, 356*. Those marked * are infrared-active. The lowest one's kinetic energy is 100% S, and the highest one's 65% S and 35% Sn. With the field that a long polar wave brings, the highest frequency in any direction is 367 cm⁻¹."]}, "run_times": {"this_calculation": ["Our DFT code, PBE0 DFPT Γ-point phonons with their ground state (3 atoms, 243 k-points): 2.0 min on 16 vCPUs (Intel Xeon).", "Our DFT code, PBE0 single point (3 atoms, 75 k-points): 6 s on 16 vCPUs (Intel Xeon).", "Our DFT code, PBE0 DFPT permittivity and Born charges with their ground state, 2 runs (3 atoms): 27 s (75 k-points) and 88 s (243 k-points) on 16 vCPUs (Intel Xeon).", "Together these used 64 vCPU-minutes."]}}